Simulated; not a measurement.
{"formula": "Hf2O", "space_group": "Pnnm", "property": "Bader charges", "method": {"name": "r²SCAN, with Bader's analysis of the density", "program": "our DFT code", "known_error": "In our tests on over 100 crystals, our DFT code's and VASP's mean charges of an element differed by 0.01 e in the median, and by about 0.3 e at most, in perchlorates, where our DFT code's match a calculation with all the electrons."}, "notes": ["A Bader charge is not an oxidation state: in a salt it's usually smaller, and in an alloy it also counts how the atoms share the space.", "Our own script averages the atoms' charges, and gives any maximum of the density on a bond between two like atoms of a non-metal or metalloid to those atoms.", "Electrons between the atoms, as in an electride, count as an atom's unless the density has a maximum there.", "The values leave out spin–orbit coupling."], "structure": {"cell": {"a": 5.073, "b": 5.708, "c": 3.159}, "sites": [["Hf", "4g", 0.2363, 0.3406, 0], ["O", "2a", 0, 0, 0]], "relaxed_in": "r²SCAN", "starting_structure": "a calculated one from the Alexandria database"}, "values": {"mean_charges_e": {"Hf": 0.75, "O": -1.5}, "mean_basin_volumes_Å3": {"Hf": 17.8, "O": 10.1}}, "ground_state": {"method": "r²SCAN", "program": "our DFT code", "energy_above_hull_meV_per_atom": 51, "magnetic_order": "none"}, "run_times": {"this_property": ["Our DFT code, r²SCAN single point with Bader charges (6 atoms, 924 k-points): 31 s on 4 vCPUs (AMD EPYC)."]}}